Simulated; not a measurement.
{"formula": "V4CoRu5", "space_group": "P4/mmm", "property": "Mössbauer parameters", "of": {"nucleus": "99Ru"}, "method": {"name": "r²SCAN", "program": "dft", "known_error": "In our tests its isomer shifts missed 11 measured ones by 0.06 mm/s on average, of a range of 1.9."}, "notes": ["The parameters are for atoms at rest. Velocities are for the γ ray of 89.4 keV. The coupling is eQVzz, for the excited level's tabulated quadrupole moment Q of +231 mb (Stone, IAEA, INDC(NDS)-0833, 2021). A site's number counts its element's sites in the structure's order.", "The hyperfine field rests on the calculated magnetic order, leaves out its orbital and dipolar parts, which can be as large, and isn't given as a value. In our tests on two oxides, with parallel spins, it was 0.9 and 2.9 times the measured one.", "The isomer shift is against Ru metal, from the density at the nucleus by a straight line that is fitted to the measured shifts of 11 sites. Four of those are complex ions, which we calculated in salts of our own choice. We haven't compared this nucleus's calculated couplings with measured ones.", "The gradients are those of the magnetic state, whose order, uneven filling of the orbitals or slight distortion can give a site a gradient or an asymmetry that the structure's symmetry forbids.", "The remaining notes are on the crystal's structure and ground state.", "r²SCAN puts the magnetic metals Cr, Fe and Co too low in energy beside many of their compounds, so one that has been made can seem unstable, most of all where that element is among its competing phases.", "r²SCAN can give a metal moments that are too large, or that the real one lacks, and can choose the wrong order."], "caution": "The crystal's structure or ground state is in some doubt; see the notes after the results.", "structure": {"cell": {"a": 2.992, "c": 14.852}, "sites": [["V", "2g", 0, 0, 0.1921], ["V", "2g", 0, 0, 0.3979], ["Co", "1a", 0, 0, 0], ["Ru", "1d", 0.5, 0.5, 0.5], ["Ru", "2h", 0.5, 0.5, 0.1022], ["Ru", "2h", 0.5, 0.5, 0.3005]], "relaxed_in": "r²SCAN", "starting_structure": "a calculated one from the Alexandria database"}, "values": {"sites": {"Ru1": {"isomer_shift_mm_per_s": 0.07, "quadrupole_coupling_mm_per_s": -0.06, "Vzz_1e21_V_per_m2": -0.71, "asymmetry": 0, "Vzz_axis": "along c", "contact_hyperfine_field_T": null}, "Ru2": {"isomer_shift_mm_per_s": -0.03, "quadrupole_coupling_mm_per_s": -0.14, "Vzz_1e21_V_per_m2": -1.78, "asymmetry": 0, "Vzz_axis": "along c", "contact_hyperfine_field_T": null}, "Ru3": {"isomer_shift_mm_per_s": 0.06, "quadrupole_coupling_mm_per_s": -0.08, "Vzz_1e21_V_per_m2": -0.97, "asymmetry": 0, "Vzz_axis": "along c", "contact_hyperfine_field_T": null}}, "mean_isomer_shift_mm_per_s": 0.03}, "ground_state": {"method": "r²SCAN", "program": "dft", "energy_above_hull_meV_per_atom": 30, "magnetic_order": "ferrimagnetic", "kind_of_order_is_decided_in_this_method": false}, "notes_on_the_results": {"notes": ["At Ru1 the calculation gives a contact hyperfine field of +3.7 T, counted as positive along the crystal's net spin moment.", "At Ru2 the calculation gives a contact hyperfine field of −23.7 T, counted as positive along the crystal's net spin moment.", "At Ru3 the calculation gives a contact hyperfine field of +4.3 T, counted as positive along the crystal's net spin moment.", "By Löwdin's projections, Ru1's d orbitals hold 7.35 electrons, and dxy + dx²−y² − (dxz + dyz)/2 − dz² is +0.01, with z along the axis of Vzz; Ru2's d orbitals hold 7.38 electrons, and dxy + dx²−y² − (dxz + dyz)/2 − dz² is −0.02, with z along the axis of Vzz; Ru3's d orbitals hold 7.35 electrons, and dxy + dx²−y² − (dxz + dyz)/2 − dz² is 0.00, with z along the axis of Vzz. These counts move charge from anions to cations, so they compare only between sites with like neighbours, and to about 0.03 electron. A positive imbalance makes Vzz more positive, but uneven p orbitals, which aren't counted, often outweigh it.", "The remaining notes are on the crystal's structure and ground state.", "The magnetic order is undecided, since the lowest states are too close to rank with confidence.", "The ground state leaves out spin–orbit coupling, which is strong on Ru, and can change or remove the moments, and with them the order and any gap."]}, "run_times": {"this_property": ["r²SCAN single point with electric field gradients, 2 runs (10 atoms, spin-polarised): 93 s (2,888 k-points) and 2.1 min (1,350 k-points) on 16 vCPUs (Intel Xeon).", "r²SCAN single point (10 atoms, 1,152 k-points, spin-polarised): 73 s on 16 vCPUs (Intel Xeon).", "Together these used 78 vCPU-minutes."]}}